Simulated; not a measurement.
{"series": "On fluorinated monoclinic ZrO₂(-111), with 18.0 F per nm², one Zr atom takes one CH₃COO after another", "what_changes": "their number", "about": "These values are gathered from the members' own records, and the series may have further members that aren't given here. A pair of members is compared in the methods that have both. The methods disagree on it if two put it in opposite orders, each by more than any stated margin, and it's otherwise too close to tell if one is within that margin. Signs are counted likewise. A percentage is null where the mean size is within the margin. Agreement between methods doesn't show that they're right.", "quantities": [{"quantity": "the energy to take up the last ligand from its acid, in eV", "methods_and_checks": ["A model of a step in thermal atomic layer etching. Materials and reagents are varied systematically, so this pair needn't be a known or workable etch. Each value is the energy of its equation's right side less the left, so a large positive one is a very unfavourable step. What isn't in square brackets is a gas. Each gas is the one written molecule, though some would condense or form dimers, as those of Al and Ga do strongly. Plane-wave PAW DFT, with no zero-point terms. Learned potentials proposed the structures, r²SCAN+rVV10 converged them, and any other method is a single point on those. RPBE has no dispersion term, so can put a state that dispersion binds, as it does a large adsorbed molecule, far too high. This sort missed our check against the temperatures at which chlorosilanes and TiCl₄ begin to etch fluoride powders, which tests only an order. Over 17 cases, the energy of an atom's whole removal from one flat face in r²SCAN+rVV10 put 28 of 38 like pairs (74%) in the measured order, where the mark was 75% and chance gives 50%. Those cases rest on seven slabs, and no other ligand or sort of surface was tested. With two or more ligands on the atom, one search alone can miss a far lower form. "], "members": [{"member": "1", "note": "[surface] + CH₃COOH → [Zr with 1 CH₃COO] + HF. It starts from a rebuilt surface, 0.85 eV below the prepared one in r²SCAN+rVV10, in which the Zr atom has already come out onto the surface, 6.4 Å from its site, and has 6 F as neighbours. An O and an F have also traded sites 8 Å from that atom, which gives 0.2 eV of that gain. With 1 CH₃COO, 1 of the surface's own O has changed site. That state's energy includes this, on which the methods can differ much. With 1 CH₃COO, the Zr atom has moved 6.7 Å from its place in the rebuilt surface. The whole face can rebuild to a lower form. Its own record lists a doubt.", "r²SCAN+rVV10": -0.66, "HSE06-D3(BJ)": -0.73, "rev-vdW-DF2": -0.43, "RPBE": 0.85, "ωB97M-V": -0.81}, {"member": "2", "note": "[Zr with 1 CH₃COO] + CH₃COOH → [Zr with 2 CH₃COO] + HF. It starts from a rebuilt surface, 0.85 eV below the prepared one in r²SCAN+rVV10, in which the Zr atom has already come out onto the surface, 6.4 Å from its site, and has 6 F as neighbours. An O and an F have also traded sites 8 Å from that atom, which gives 0.2 eV of that gain. With 1 CH₃COO, 1 of the surface's own O has changed site. That state's energy includes this, on which the methods can differ much. With 1 CH₃COO, the Zr atom has moved 6.7 Å from its place in the rebuilt surface. With 2 CH₃COO, 2 of the surface's own O have changed site. That state's energy includes this, on which the methods can differ much. With 2 CH₃COO, the Zr atom has sunk back towards the slab, which undoes part of the rebuilding. The whole face can rebuild to a lower form. Its own record lists a doubt.", "r²SCAN+rVV10": -0.34, "HSE06-D3(BJ)": -0.22, "rev-vdW-DF2": -0.04, "RPBE": 0.96, "ωB97M-V": -0.32}, {"member": "3", "note": "[Zr with 2 CH₃COO] + CH₃COOH → [Zr with 3 CH₃COO] + HF. It starts from a rebuilt surface, 0.85 eV below the prepared one in r²SCAN+rVV10, in which the Zr atom has already come out onto the surface, 6.4 Å from its site, and has 6 F as neighbours. An O and an F have also traded sites 8 Å from that atom, which gives 0.2 eV of that gain. With 2 CH₃COO, 2 of the surface's own O have changed site. That state's energy includes this, on which the methods can differ much. With 2 CH₃COO, the Zr atom has sunk back towards the slab, which undoes part of the rebuilding. With 3 CH₃COO, 1 of the surface's own O has changed site. That state's energy includes this, on which the methods can differ much. With 3 CH₃COO, the Zr atom has moved 5.7 Å from its place in the rebuilt surface. The whole face can rebuild to a lower form. Its own record lists a doubt.", "r²SCAN+rVV10": -0.39, "HSE06-D3(BJ)": -0.5, "rev-vdW-DF2": -0.43, "RPBE": -0.09, "ωB97M-V": -0.52}, {"member": "4", "note": "[Zr with 3 CH₃COO] + CH₃COOH → [Zr with 4 CH₃COO] + HF. It starts from a rebuilt surface, 0.85 eV below the prepared one in r²SCAN+rVV10, in which the Zr atom has already come out onto the surface, 6.4 Å from its site, and has 6 F as neighbours. An O and an F have also traded sites 8 Å from that atom, which gives 0.2 eV of that gain. With 3 CH₃COO, 1 of the surface's own O has changed site. That state's energy includes this, on which the methods can differ much. With 3 CH₃COO, the Zr atom has moved 5.7 Å from its place in the rebuilt surface. With 4 CH₃COO, 1 of the surface's own O has changed site. That state's energy includes this, on which the methods can differ much. With 4 CH₃COO, the Zr atom has moved 5.7 Å from its place in the rebuilt surface. The whole face can rebuild to a lower form. Its own record lists a doubt.", "r²SCAN+rVV10": -0.34, "HSE06-D3(BJ)": -0.36, "rev-vdW-DF2": -0.22, "RPBE": 0.54, "ωB97M-V": -0.42}], "agreement": {"margin": 0.03, "all methods but RPBE": {"on_each_member's_sign": {"agree": 4, "disagree": 0}, "on_each_pair's_order": {"agree": 4, "disagree": 0, "too_close_to_tell": 2}}, "all methods": {"on_each_member's_sign": {"agree": 1, "disagree": 3}, "on_each_pair's_order": {"agree": 3, "disagree": 2, "too_close_to_tell": 1}}, "HSE06-D3(BJ) against r²SCAN+rVV10": {"on_each_member's_sign": {"agree": 4, "disagree": 0}, "on_each_pair's_order": {"agree": 5, "disagree": 0, "too_close_to_tell": 1}, "mean_difference": -0.02, "mean_absolute_difference_as_percent_of_the_mean_size": 18.5, "mean_absolute_difference_in_changes_between_members_as_percent_of_their_mean_size": 73.3}, "rev-vdW-DF2 against r²SCAN+rVV10": {"on_each_member's_sign": {"agree": 4, "disagree": 0}, "on_each_pair's_order": {"agree": 4, "disagree": 0, "too_close_to_tell": 2}, "mean_difference": 0.153, "mean_absolute_difference_as_percent_of_the_mean_size": 39.9, "mean_absolute_difference_in_changes_between_members_as_percent_of_their_mean_size": 111.9}, "ωB97M-V against r²SCAN+rVV10": {"on_each_member's_sign": {"agree": 4, "disagree": 0}, "on_each_pair's_order": {"agree": 5, "disagree": 0, "too_close_to_tell": 1}, "mean_difference": -0.085, "mean_absolute_difference_as_percent_of_the_mean_size": 22.0, "mean_absolute_difference_in_changes_between_members_as_percent_of_their_mean_size": 55.4}, "RPBE against r²SCAN+rVV10": {"on_each_member's_sign": {"agree": 1, "disagree": 3}, "on_each_pair's_order": {"agree": 3, "disagree": 2, "too_close_to_tell": 1}, "mean_difference": 0.998, "mean_absolute_difference_as_percent_of_the_mean_size": 230.6, "mean_absolute_difference_in_changes_between_members_as_percent_of_their_mean_size": 401.0}}}, {"quantity": "the energy for the atom to leave with its ligands, in eV", "methods_and_checks": ["A model of a step in thermal atomic layer etching. Materials and reagents are varied systematically, so this pair needn't be a known or workable etch. Each value is the energy of its equation's right side less the left, so a large positive one is a very unfavourable step. What isn't in square brackets is a gas. Each gas is the one written molecule, though some would condense or form dimers, as those of Al and Ga do strongly. Plane-wave PAW DFT, with no zero-point terms. Learned potentials proposed the structures, r²SCAN+rVV10 converged them, and any other method is a single point on those. RPBE has no dispersion term, so can put a state that dispersion binds, as it does a large adsorbed molecule, far too high. This sort missed our check against the temperatures at which chlorosilanes and TiCl₄ begin to etch fluoride powders, which tests only an order. Over 17 cases, the energy of an atom's whole removal from one flat face in r²SCAN+rVV10 put 28 of 38 like pairs (74%) in the measured order, where the mark was 75% and chance gives 50%. Those cases rest on seven slabs, and no other ligand or sort of surface was tested. With two or more ligands on the atom, one search alone can miss a far lower form. "], "members": [{"member": "1", "note": "[Zr with 1 CH₃COO] → [vacancy] + ZrF₃(CH₃COO). It starts from a rebuilt surface, 0.85 eV below the prepared one in r²SCAN+rVV10, in which the Zr atom has already come out onto the surface, 6.4 Å from its site, and has 6 F as neighbours. An O and an F have also traded sites 8 Å from that atom, which gives 0.2 eV of that gain. With 1 CH₃COO, 1 of the surface's own O has changed site. That state's energy includes this, on which the methods can differ much. With 1 CH₃COO, the Zr atom has moved 6.7 Å from its place in the rebuilt surface. The whole face can rebuild to a lower form. Its own record lists a doubt.", "r²SCAN+rVV10": 3.42, "HSE06-D3(BJ)": 3.3, "rev-vdW-DF2": 2.7, "RPBE": 0.38, "ωB97M-V": 3.61}, {"member": "2", "note": "[Zr with 2 CH₃COO] → [vacancy] + ZrF₂(CH₃COO)₂. It starts from a rebuilt surface, 0.85 eV below the prepared one in r²SCAN+rVV10, in which the Zr atom has already come out onto the surface, 6.4 Å from its site, and has 6 F as neighbours. An O and an F have also traded sites 8 Å from that atom, which gives 0.2 eV of that gain. With 2 CH₃COO, 2 of the surface's own O have changed site. That state's energy includes this, on which the methods can differ much. With 2 CH₃COO, the Zr atom has sunk back towards the slab, which undoes part of the rebuilding. The whole face can rebuild to a lower form. Its own record lists a doubt.", "r²SCAN+rVV10": 3.83, "HSE06-D3(BJ)": 3.62, "rev-vdW-DF2": 2.88, "RPBE": -0.22, "ωB97M-V": 3.97}, {"member": "3", "note": "[Zr with 3 CH₃COO] → [vacancy] + ZrF(CH₃COO)₃. It starts from a rebuilt surface, 0.85 eV below the prepared one in r²SCAN+rVV10, in which the Zr atom has already come out onto the surface, 6.4 Å from its site, and has 6 F as neighbours. An O and an F have also traded sites 8 Å from that atom, which gives 0.2 eV of that gain. With 3 CH₃COO, 1 of the surface's own O has changed site. That state's energy includes this, on which the methods can differ much. With 3 CH₃COO, the Zr atom has moved 5.7 Å from its place in the rebuilt surface. The whole face can rebuild to a lower form. Its own record lists a doubt.", "r²SCAN+rVV10": 4.26, "HSE06-D3(BJ)": 4.2, "rev-vdW-DF2": 3.42, "RPBE": 0.22, "ωB97M-V": 4.54}, {"member": "4", "note": "[Zr with 4 CH₃COO] → [vacancy] + Zr(CH₃COO)₄. It starts from a rebuilt surface, 0.85 eV below the prepared one in r²SCAN+rVV10, in which the Zr atom has already come out onto the surface, 6.4 Å from its site, and has 6 F as neighbours. An O and an F have also traded sites 8 Å from that atom, which gives 0.2 eV of that gain. With 4 CH₃COO, 1 of the surface's own O has changed site. That state's energy includes this, on which the methods can differ much. With 4 CH₃COO, the Zr atom has moved 5.7 Å from its place in the rebuilt surface. The whole face can rebuild to a lower form. Its own record lists a doubt.", "r²SCAN+rVV10": 4.76, "HSE06-D3(BJ)": 4.77, "rev-vdW-DF2": 3.88, "RPBE": 0.17, "ωB97M-V": 5.11}], "agreement": {"margin": 0.03, "all methods but RPBE": {"on_each_member's_sign": {"agree": 4, "disagree": 0}, "on_each_pair's_order": {"agree": 6, "disagree": 0}}, "all methods": {"on_each_member's_sign": {"agree": 3, "disagree": 1}, "on_each_pair's_order": {"agree": 2, "disagree": 4}}, "HSE06-D3(BJ) against r²SCAN+rVV10": {"on_each_member's_sign": {"agree": 4, "disagree": 0}, "on_each_pair's_order": {"agree": 6, "disagree": 0}, "mean_difference": -0.095, "mean_absolute_difference_as_percent_of_the_mean_size": 2.5, "mean_absolute_difference_in_changes_between_members_as_percent_of_their_mean_size": 16.2}, "rev-vdW-DF2 against r²SCAN+rVV10": {"on_each_member's_sign": {"agree": 4, "disagree": 0}, "on_each_pair's_order": {"agree": 6, "disagree": 0}, "mean_difference": -0.847, "mean_absolute_difference_as_percent_of_the_mean_size": 20.8, "mean_absolute_difference_in_changes_between_members_as_percent_of_their_mean_size": 16.4}, "ωB97M-V against r²SCAN+rVV10": {"on_each_member's_sign": {"agree": 4, "disagree": 0}, "on_each_pair's_order": {"agree": 6, "disagree": 0}, "mean_difference": 0.24, "mean_absolute_difference_as_percent_of_the_mean_size": 5.9, "mean_absolute_difference_in_changes_between_members_as_percent_of_their_mean_size": 16.2}, "RPBE against r²SCAN+rVV10": {"on_each_member's_sign": {"agree": 3, "disagree": 1}, "on_each_pair's_order": {"agree": 2, "disagree": 4}, "mean_difference": -3.93, "mean_absolute_difference_as_percent_of_the_mean_size": 96.6, "mean_absolute_difference_in_changes_between_members_as_percent_of_their_mean_size": 104.7}}}, {"quantity": "the energy of the whole removal from this site, in eV", "methods_and_checks": ["A model of a step in thermal atomic layer etching. Materials and reagents are varied systematically, so this pair needn't be a known or workable etch. Each value is the energy of its equation's right side less the left, so a large positive one is a very unfavourable step. What isn't in square brackets is a gas. Each gas is the one written molecule, though some would condense or form dimers, as those of Al and Ga do strongly. Plane-wave PAW DFT, with no zero-point terms. Learned potentials proposed the structures, r²SCAN+rVV10 converged them, and any other method is a single point on those. RPBE has no dispersion term, so can put a state that dispersion binds, as it does a large adsorbed molecule, far too high. This sort missed our check against the temperatures at which chlorosilanes and TiCl₄ begin to etch fluoride powders, which tests only an order. Over 17 cases, the energy of an atom's whole removal from one flat face in r²SCAN+rVV10 put 28 of 38 like pairs (74%) in the measured order, where the mark was 75% and chance gives 50%. Those cases rest on seven slabs, and no other ligand or sort of surface was tested. With two or more ligands on the atom, one search alone can miss a far lower form. "], "members": [{"member": "1", "note": "[surface] + CH₃COOH → [vacancy] + ZrF₃(CH₃COO) + HF. It starts from a rebuilt surface, 0.85 eV below the prepared one in r²SCAN+rVV10, in which the Zr atom has already come out onto the surface, 6.4 Å from its site, and has 6 F as neighbours. An O and an F have also traded sites 8 Å from that atom, which gives 0.2 eV of that gain. The whole face can rebuild to a lower form. Its own record lists a doubt.", "r²SCAN+rVV10": 2.75, "HSE06-D3(BJ)": 2.58, "rev-vdW-DF2": 2.26, "RPBE": 1.22, "ωB97M-V": 2.8}, {"member": "2", "note": "[surface] + 2 CH₃COOH → [vacancy] + ZrF₂(CH₃COO)₂ + 2 HF. It starts from a rebuilt surface, 0.85 eV below the prepared one in r²SCAN+rVV10, in which the Zr atom has already come out onto the surface, 6.4 Å from its site, and has 6 F as neighbours. An O and an F have also traded sites 8 Å from that atom, which gives 0.2 eV of that gain. The whole face can rebuild to a lower form. Its own record lists a doubt.", "r²SCAN+rVV10": 2.83, "HSE06-D3(BJ)": 2.68, "rev-vdW-DF2": 2.41, "RPBE": 1.58, "ωB97M-V": 2.84}, {"member": "3", "note": "[surface] + 3 CH₃COOH → [vacancy] + ZrF(CH₃COO)₃ + 3 HF. It starts from a rebuilt surface, 0.85 eV below the prepared one in r²SCAN+rVV10, in which the Zr atom has already come out onto the surface, 6.4 Å from its site, and has 6 F as neighbours. An O and an F have also traded sites 8 Å from that atom, which gives 0.2 eV of that gain. The whole face can rebuild to a lower form. Its own record lists a doubt.", "r²SCAN+rVV10": 2.87, "HSE06-D3(BJ)": 2.76, "rev-vdW-DF2": 2.52, "RPBE": 1.94, "ωB97M-V": 2.88}, {"member": "4", "note": "[surface] + 4 CH₃COOH → [vacancy] + Zr(CH₃COO)₄ + 4 HF. It starts from a rebuilt surface, 0.85 eV below the prepared one in r²SCAN+rVV10, in which the Zr atom has already come out onto the surface, 6.4 Å from its site, and has 6 F as neighbours. An O and an F have also traded sites 8 Å from that atom, which gives 0.2 eV of that gain. The whole face can rebuild to a lower form. Its own record lists a doubt.", "r²SCAN+rVV10": 3.03, "HSE06-D3(BJ)": 2.97, "rev-vdW-DF2": 2.75, "RPBE": 2.43, "ωB97M-V": 3.04}], "agreement": {"margin": 0.03, "all methods but RPBE": {"on_each_member's_sign": {"agree": 4, "disagree": 0}, "on_each_pair's_order": {"agree": 6, "disagree": 0}}, "all methods": {"on_each_member's_sign": {"agree": 4, "disagree": 0}, "on_each_pair's_order": {"agree": 6, "disagree": 0}}, "HSE06-D3(BJ) against r²SCAN+rVV10": {"on_each_member's_sign": {"agree": 4, "disagree": 0}, "on_each_pair's_order": {"agree": 6, "disagree": 0}, "mean_difference": -0.122, "mean_absolute_difference_as_percent_of_the_mean_size": 4.3, "mean_absolute_difference_in_changes_between_members_as_percent_of_their_mean_size": 42.0}, "rev-vdW-DF2 against r²SCAN+rVV10": {"on_each_member's_sign": {"agree": 4, "disagree": 0}, "on_each_pair's_order": {"agree": 6, "disagree": 0}, "mean_difference": -0.385, "mean_absolute_difference_as_percent_of_the_mean_size": 13.4, "mean_absolute_difference_in_changes_between_members_as_percent_of_their_mean_size": 79.5}, "ωB97M-V against r²SCAN+rVV10": {"on_each_member's_sign": {"agree": 4, "disagree": 0}, "on_each_pair's_order": {"agree": 6, "disagree": 0}, "mean_difference": 0.02, "mean_absolute_difference_as_percent_of_the_mean_size": 0.7, "mean_absolute_difference_in_changes_between_members_as_percent_of_their_mean_size": 13.6}, "RPBE against r²SCAN+rVV10": {"on_each_member's_sign": {"agree": 4, "disagree": 0}, "on_each_pair's_order": {"agree": 6, "disagree": 0}, "mean_difference": -1.08, "mean_absolute_difference_as_percent_of_the_mean_size": 37.5, "mean_absolute_difference_in_changes_between_members_as_percent_of_their_mean_size": 353.4}}}]}